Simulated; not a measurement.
{"step": "CH2CHCCH* → CH2CHCC* + H*", "face": "β-Mo₂N(001)", "about": "Part of a network of reactions for the thermal atomic layer deposition of Mo2N on itself. The slab was cut from the crystal at rev-vdW-DF2's lattice (a = 4.244, c = 7.987 Å), and is 10.3 Å thick, with its lowest 67% of atoms held and Mo and N outermost. In rev-vdW-DF2 it had the lowest surface energy of 12 endings with the film's own formula, of 8 low-index faces that aren't polar, each in its smallest cell. In rev-vdW-DF2's tests of this slab with Cl, CO and an adatom, a finer k-mesh than the energies' moved an energy of adsorption by up to 0.03 eV (1.3%), a wider cell (where the site was the same) by 0.01 eV (0.4%), and more held layers by 0.01 eV (0.6%), where the percentages are of those energies' mean size. In rev-vdW-DF2 3.5% of the bulk crystal's phonon modes are imaginary, down to 125i cm⁻¹, so it may distort, though this slab didn't. By that functional's static energies this ending would take up more N wherever the film is stable, so a lone fragment here binds to a face that would probably be partly covered. Vibrations are taken on a rigid slab, so by the reduced mass the stretch of a bond to one of its N, other than H's, can be a quarter or more too low. The film is taken to be this form of the crystal, though it may grow in another, or be amorphous.", "method": "Plane-wave PAW DFT in our DFT code. rev-vdW-DF2 made the structures and vibrations, from starts that learned potentials proposed, and r²SCAN+rVV10, optB88-vdW and RPBE are single points on those structures. optB88-vdW is close kin to rev-vdW-DF2, so their agreement shows little, and RPBE has no dispersion, so it binds large fragments too weakly. A star marks what is adsorbed. Each fragment is alone in its cell on a clean face, where a film that grows is crowded and rough. Energies are electronic, with no zero-point energy unless they say so. The slab is Mo72N36, with its lowest 72 atoms held, in a cell of 1.08 nm² by 25 Å, with a dipole correction. Its k-mesh is 2×2 shifted for structures and 3×3 shifted for energies, which are extrapolated from a Gaussian smearing of 0.2 eV. Each energy had a search for lower electronic states. rev-vdW-DF2's also tested for a magnet, and the other methods have spin only where it found one. Wavenumbers are with the slab held still, so by the reduced mass the stretch of a bond to one of its atoms is too low, by up to about half where that atom is much the lighter. Reactants and products are each at their lowest found, and apart, from runs that aren't among those timed here. Free molecules and solids were relaxed in rev-vdW-DF2 too, in cells and meshes of their own, and each method has one cutoff for them and the slab. Atoms count as bonded within 1.22 times the sum of their covalent radii plus 0.1 Å, and hollows of different stacking aren't told apart.", "search": "The learned potential PET-MAD began 18 scans and 40 guesses with the bonds half made, and refined the lowest, which it also tried at 24 other places. Another learned potential climbed from 32 copies of the lowest tops. DFT tried 2 of the lowest paths, and a lower one may exist. Moves between sites and conformers are taken to be faster than the step. One calculator jumped between all these structures, which is the likely cause of any warning on its trajectory's energy.", "known_errors": ["Against 15 barriers of small molecules on Ru, Rh, Ir and NiAl, derived from measurements (three are those of functionals that match molecular beams, one of them RPBE), the mean absolute error was 0.41 eV (46% of the mean size) in rev-vdW-DF2, 0.50 (55%) in r²SCAN+rVV10, 0.35 (39%) in optB88-vdW and 0.16 (18%) in RPBE. On average rev-vdW-DF2 put the 7 from the gas 0.56 eV (77%) too low, the 5 splittings on the surface 0.29 eV (31%) too low and the 3 recombinations 0.28 eV (22%) too high. In rev-vdW-DF2, 29 differences between them of over 0.2 eV (0.87 on average) were 58% off, and 86% had the right sign. So rev-vdW-DF2 missed our pass mark (0.2 eV and 25%, with differences under 50% off and 85% right in sign). RPBE met it. Trends between faces are barely tested. No measured case had a halogen, a precursor or a large ligand, or was on Mo or a silicide.", "A random 162 steps were searched again on PET-MAD alone, about three times as hard and from another seed. In rev-vdW-DF2 its top was over 0.1 eV lower (about 14% of a typical barrier) in 24, and that much higher in 11. Only 10 of the lower ones were converged saddles that lead to the products, and those were at most 0.5 eV lower.", "As a test of the program alone, VASP made r²SCAN+rVV10 single points on the same structures for 1099 steps of smaller fragments without spin. Its barriers differed from our DFT code's by a mean 0.004 eV (0.6% of their mean size), and by at most 0.03."], "outcome": "The top is a saddle that was converged on DFT's forces, with a negative curvature along its mode. DFT relaxations from its two sides gave the structures before and after it. Those could stop at 0.05 eV/Å, so either may be a shelf and no true minimum.", "top_above_the_reactants_eV": {"rev-vdW-DF2": 0.42, "r²SCAN+rVV10": 0.42, "optB88-vdW": 0.49, "RPBE": 0.48, "range": "0.07 eV, 15% of their mean size (0.07 eV without RPBE)"}, "top_above_the_free_molecule_eV": {"rev-vdW-DF2": -3.23, "r²SCAN+rVV10": -3.55, "optB88-vdW": -3.01, "RPBE": -1.73, "range": "1.82 eV, 63% of their mean size (0.54 eV without RPBE)", "signs": "agree"}, "reaction_energy_eV": {"rev-vdW-DF2": -0.03, "r²SCAN+rVV10": -0.04, "optB88-vdW": 0.04, "RPBE": -0.01, "range": "0.08 eV, of values near zero (0.08 eV without RPBE)", "signs": "differ"}, "rates": {"about": "By transition-state theory, at kT/h over the highest in free energy of the top and the two sides, with no tunnelling, diffusion or count of equivalent paths. Where two fragments meet, a constant is per site, and is to be multiplied by both coverages. The adsorbate's atoms vibrate harmonically on a rigid slab, with imaginary modes and those under 50 cm⁻¹ raised to that, which understates the entropy of what is loosely bound.", "°C": [200, 300, 400], "forward": {"rev-vdW-DF2_zero_point_change_to_the_top_eV": -0.11, "rev-vdW-DF2_prefactor_over_the_top_at_300_°C_per_s": "5.5e+12", "log10_rate_constant_per_s": {"rev-vdW-DF2": [9.4, 10.0, 10.5], "r²SCAN+rVV10": [9.4, 10.0, 10.4], "optB88-vdW": [8.6, 9.4, 9.9], "RPBE": [8.8, 9.5, 10.0], "range": [0.8, 0.6, 0.6], "range_without_RPBE": [0.8, 0.6, 0.6]}}, "backward": {"rev-vdW-DF2_zero_point_change_to_the_top_eV": 0.05, "rev-vdW-DF2_prefactor_over_the_top_at_300_°C_per_s": "6.1e+12", "log10_rate_constant_per_s": {"rev-vdW-DF2": [7.5, 8.4, 9.1], "r²SCAN+rVV10": [7.4, 8.4, 9.0], "optB88-vdW": [7.6, 8.5, 9.1], "RPBE": [7.1, 8.1, 8.8], "range": [0.5, 0.4, 0.3], "range_without_RPBE": [0.2, 0.1, 0.1]}}, "from_the_gas": {"about": "Of an ideal gas that is trapped at every collision, and then either leaves or takes this step, on 15 sites a nm².", "collisions_per_site_and_s_at_10_Pa": [11000.0, 10000.0, 9400.0], "log10_chance_per_collision": {"rev-vdW-DF2": [0.0, 0.0, 0.0], "r²SCAN+rVV10": [0.0, 0.0, 0.0], "optB88-vdW": [0.0, 0.0, 0.0], "RPBE": [0.0, 0.0, 0.0], "range": [0.0, 0.0, 0.0], "range_without_RPBE": [0.0, 0.0, 0.0]}}}, "in_rev-vdW-DF2": {"apart": {"CH2CHCCH*": "C to 2 Mo (×3); C to 1 Mo", "CH2CHCC*": "C to 4 Mo; C to 2 Mo; C to 1 Mo (×2)", "H*": "H to 4 Mo"}, "along_the_path": {"before": {"eV_against_the_top_on_the_structures_mesh": -0.42, "parting_C1–H2_Å": 1.11, "bonded": "C to 2 Mo (×3); C to 1 Mo"}, "top": {"eV_against_the_top_on_the_structures_mesh": 0.0, "parting_C1–H2_Å": 1.63, "bonded": "C to 4 Mo; H to 1 Mo; C to 2 Mo (×2); C to 1 Mo"}, "after": {"eV_against_the_top_on_the_structures_mesh": -0.18, "parting_C1–H2_Å": 2.38, "bonded": "C to 4 Mo; H to 1 Mo; C to 2 Mo (×2); C to 1 Mo"}}, "at_the_top": {"bonds_to_the_slab_Å": {"C1–Mo(s)": [2.11, 2.17, 2.35, 2.63], "H2–Mo(s)": [1.77], "C3–Mo(s)": [2.12, 2.32], "C4–Mo(s)": [2.19], "C6–Mo(s)": [2.41, 2.52]}, "own_bonds_Å": {"C1–C3": 1.42, "C3–C4": 1.44, "C4–H5": 1.1, "C4–C6": 1.45, "C6–H7": 1.12, "C6–H8": 1.09}, "bader_charge_e": -1.53, "bader_charges_e": {"C1": -0.64, "H2": -0.17, "C3": -0.38, "C4": -0.13, "H5": 0.05, "C6": -0.28, "H7": -0.0, "H8": 0.02}, "work_function_eV": {"clean": 4.15, "with_it": 4.12}, "d_band_centre_of_the_bonded_atoms_when_clean_eV": -0.31, "largest_move_of_a_slab_atom_Å": 0.34, "wavenumbers_cm-1": "709i 185 203 312 337 393 414 497 505 611 720 744 806 926 932 1088 1148 1268 1342 1375 1649 2713 3004 3053", "structure_Å": "C1 0.00 0.00 0.83; H2 0.99 1.10 1.50; C3 -1.29 -0.03 1.41; C4 -1.86 -1.24 1.95; H5 -1.18 -1.89 2.51; C6 -3.21 -1.73 1.74; H7 -4.03 -0.98 1.83; H8 -3.42 -2.67 2.27; Mo(s) -1.81 -1.59 -0.22; Mo(s) 1.22 1.34 -0.24; Mo(s) -1.65 1.33 -0.18; Mo(s) 1.13 -1.52 -0.24; Mo(s) -4.74 -1.66 -0.25"}}, "notes": ["No barrier was sought between the gas and its adsorbed state."], "doubts": ["Some of these results are doubtful; see the notes after them."], "notes_on_the_results": {"doubts": ["CH2CHCCH* had the program's warning on its electronic state: density in vacuum.", "CH2CHCC* had the program's warning on its electronic state: density in vacuum.", "The top had the program's warning on its electronic state: density in vacuum."]}, "run_times": ["a search for a fragment's poses with the learned potential PET-MAD (116 atoms): 689 s on 16 vCPUs (Intel Xeon).", "a search for a step's saddles with the learned potential PET-MAD (116 atoms): 663 s on 16 vCPUs (AMD EPYC).", "rev-vdW-DF2 search for a saddle and its ends in our DFT code, with the learned potential PET-MAD choosing the steps (116 atoms): 1,237 s on 16 vCPUs (Intel Xeon).", "rev-vdW-DF2 relaxation of a slab in our DFT code (108 atoms): 56 s on 16 vCPUs (AMD EPYC).", "rev-vdW-DF2 single point on a slab in our DFT code, with a search for lower electronic states, 3 runs (108 to 116 atoms): 35 to 503 s each on 16 vCPUs (AMD EPYC, Intel Xeon).", "r²SCAN+rVV10 single point on a slab in our DFT code, with a search for lower electronic states, 2 runs (108 to 116 atoms): 332 to 421 s each on 16 vCPUs (Intel Xeon).", "optB88-vdW single point on a slab in our DFT code, with a search for lower electronic states, 2 runs (108 to 116 atoms): 172 to 247 s each on 16 vCPUs (Intel Xeon).", "RPBE single point on a slab in our DFT code, with a search for lower electronic states, 2 runs (108 to 116 atoms): 68 to 180 s each on 16 vCPUs (AMD EPYC, Intel Xeon).", "searches for saddles and their ends with a learned potential, and not DFT (116 atoms): 24 s on one shared H100.", "rev-vdW-DF2 force constants of an adsorbate by finite differences in our DFT code, 2 runs (116 atoms): 468 to 536 s each on 16 vCPUs (AMD EPYC)."]}